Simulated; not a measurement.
{"formula": "BaSi7P10", "space_group": "P1", "property": "electronic permittivity and Born charges", "method": {"name": "HSE06 perturbation theory, with the ions held, on the structure from r²SCAN", "program": "dft", "known_error": "In our tests of HSE06 on 19 crystals without moments, the electronic permittivity was typically 2% from the measured one, and at worst 35% too low."}, "notes": ["The indices and the reflectance, at normal incidence, hold well below the gap and above the vibrations, and the polarisability is by Clausius and Mossotti's relation. A single permittivity is a mean over directions, and the single index and the reflectance follow from the mean electronic permittivity. The principal indices are listed lowest first, and the birefringence is their spread.", "Tensors have x along a and y in the plane of a and b, and a Born tensor is that of the atom at its site's listed position, with a row for each direction of the field. An element's sites are numbered in the structure's order.", "The structure's stability wasn't tested in HSE06."], "caution": "Some of these results are doubtful; see the notes after them.", "structure": {"cell": {"a": 6.218, "b": 8.157, "c": 8.203, "alpha": 106.8, "beta": 98.75, "gamma": 105.32}, "sites": [["Ba", "1a", -0.002, 0.0011, 0.0004], ["Si", "1a", 0.0407, 0.825, 0.4482], ["Si", "1a", 0.2354, 0.586, 0.0878], ["Si", "1a", 0.4145, 0.2986, 0.7394], ["Si", "1a", 0.4861, 0.6427, 0.5236], ["Si", "1a", 0.5692, 0.0114, 0.3634], ["Si", "1a", 0.6651, 0.3833, 0.1722], ["Si", "1a", 0.9463, 0.4645, 0.6196], ["P", "1a", 0.1008, 0.3566, 0.8182], ["P", "1a", 0.2087, 0.7265, 0.6459], ["P", "1a", 0.2784, 0.092, 0.4575], ["P", "1a", 0.3527, 0.4327, 0.2535], ["P", "1a", 0.4493, 0.8453, 0.0837], ["P", "1a", 0.5436, 0.1678, 0.9136], ["P", "1a", 0.6659, 0.554, 0.7262], ["P", "1a", 0.7554, 0.9069, 0.5576], ["P", "1a", 0.8352, 0.255, 0.3486], ["P", "1a", 0.9178, 0.6393, 0.1659]], "relaxed_in": "r²SCAN", "starting_structure": "a calculated one from the Open Quantum Materials Database"}, "values": {"electronic_permittivity": 9.38, "refractive_index": 3.06, "principal_refractive_indices": [3.037, 3.048, 3.102], "birefringence": 0.064, "reflectance_below_the_gap": 0.258, "electronic_polarisability_Å3_per_formula_unit": 65.4, "electronic_permittivity_tensor": [[9.29, 0.01, 0], [0.01, 9.49, -0.19], [0, -0.19, 9.36]], "born_charges_e": [{"site": "Ba", "mean": 3.27, "tensor": [[3.2, 0.02, -0.03], [0.03, 3.43, -0.04], [0.03, -0.09, 3.18]]}, {"site": "Si1", "mean": 2.0, "tensor": [[2.06, -0.09, 0], [-0.12, 2.11, 0.09], [0.4, 0.23, 1.84]]}, {"site": "Si2", "mean": 2.23, "tensor": [[2.07, -0.2, -0.1], [0.41, 2.47, -0.1], [-0.08, 0.42, 2.16]]}, {"site": "Si3", "mean": 2.26, "tensor": [[1.98, -0.01, -0.18], [-0.14, 2.34, 0.35], [0, -0.96, 2.45]]}, {"site": "Si4", "mean": 1.91, "tensor": [[1.96, 0.03, -0.26], [0.05, 1.69, -0.34], [0.04, 0.07, 2.07]]}, {"site": "Si5", "mean": 2.17, "tensor": [[2.24, -0.39, 0.28], [-0.21, 2.27, -0.05], [-0.31, 0.1, 2.01]]}, {"site": "Si6", "mean": 2.17, "tensor": [[2.18, 0.45, 0.11], [-0.33, 2.0, -0.47], [0.08, 0.19, 2.35]]}, {"site": "Si7", "mean": 2.01, "tensor": [[2.25, 0.2, 0.5], [0.41, 1.61, 0.34], [0.18, -0.15, 2.17]]}, {"site": "P1", "mean": -1.62, "tensor": [[-1.36, 0.25, 0], [0.26, -1.41, -0.11], [0.02, 0.12, -2.09]]}, {"site": "P2", "mean": -1.65, "tensor": [[-2.15, 0.04, 0.17], [-0.03, -1.54, 0.21], [0.19, 0.28, -1.26]]}, {"site": "P3", "mean": -1.73, "tensor": [[-1.73, -0.12, 0.05], [-0.21, -1.7, -0.42], [0.14, -0.26, -1.75]]}, {"site": "P4", "mean": -1.85, "tensor": [[-1.86, 0.23, -0.13], [0.18, -1.77, 0.2], [-0.11, -0.15, -1.92]]}, {"site": "P5", "mean": -2.14, "tensor": [[-2.16, -0.22, -0.02], [-0.38, -2.39, -0.56], [0.04, -0.51, -1.85]]}, {"site": "P6", "mean": -2.16, "tensor": [[-2.15, 0.19, -0.18], [0.2, -1.49, 0.13], [-0.41, 0.22, -2.84]]}, {"site": "P7", "mean": -1.74, "tensor": [[-1.76, -0.14, -0.11], [-0.07, -2.11, 0.07], [-0.1, 0.41, -1.34]]}, {"site": "P8", "mean": -1.67, "tensor": [[-1.89, 0.13, -0.23], [0.1, -1.58, 0.51], [-0.35, 0.37, -1.53]]}, {"site": "P9", "mean": -1.74, "tensor": [[-1.27, -0.09, -0.13], [-0.01, -2.05, 0.11], [0.03, 0.07, -1.91]]}, {"site": "P10", "mean": -1.73, "tensor": [[-1.59, -0.28, 0.26], [-0.12, -1.87, 0.07], [0.21, -0.36, -1.73]]}]}, "ground_state": {"method": "r²SCAN", "program": "dft", "energy_above_hull_meV_per_atom": 0, "magnetic_order": "none"}, "notes_on_the_results": {"notes": ["Where the gap without exact exchange is narrow or closed, as it is here, HSE06's electronic permittivity can be far off.", "The remaining notes are on the crystal's structure and ground state.", "At its size, the gap in r²SCAN is typically 20 to 40% too narrow, by our tests, and can be under half the real one."]}, "run_times": {"this_property": ["HSE06 single point (18 atoms, 36 k-points): 43 s on 16 vCPUs (AMD EPYC).", "HSE06 DFPT permittivity and Born charges with their ground state (18 atoms, 36 k-points, 96-point k-mesh for the field's response in a reduced basis, 144-point k-mesh for the sum of the electric susceptibility, 2×2×2 k-mesh for the exact exchange in that response): 64 min on 32 vCPUs (Intel Xeon).", "Together these used 34 vCPU-hours."]}}